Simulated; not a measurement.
{"formula": "YRhGa4", "space_group": "Pmma", "property": "electric field gradients and quadrupole couplings", "method": {"name": "r²SCAN", "program": "dft", "known_error": "In our tests on 74 crystals, 83 quadrupole couplings of various elements lay typically 10% from the measured ones, and within 25% four times in five, though small ones can be far off."}, "notes": ["The gradients are for atoms at rest. Vzz is the tensor's principal value of largest size. A coupling is the size of eQVzz/h, for the isotope's tabulated quadrupole moment Q (Stone, IAEA, INDC(NDS)-0833, 2021). A site's number counts its element's sites in the structure's order."], "caution": "Some of these results are doubtful; see the notes after them.", "values": {"sites": {"Y": {"Vzz_1e21_V_per_m2": 5.1, "asymmetry": 0.65}, "Rh": {"Vzz_1e21_V_per_m2": -3.31, "asymmetry": 0.52}, "Ga1": {"Vzz_1e21_V_per_m2": -14.4, "asymmetry": 0.23, "Vzz_axis": "towards a neighbouring Rh", "isotope": "69Ga", "quadrupole_coupling_size_MHz": 59.4, "highest_NQR_line_MHz": 30.0}, "Ga2": {"Vzz_1e21_V_per_m2": 5.65, "asymmetry": 0.51, "Vzz_axis": "along a", "isotope": "69Ga", "quadrupole_coupling_size_MHz": 23.3, "highest_NQR_line_MHz": 12.2}, "Ga3": {"Vzz_1e21_V_per_m2": 5.74, "asymmetry": 0.69, "Vzz_axis": "at 52° to its shortest bond (to Ga)", "isotope": "69Ga", "quadrupole_coupling_size_MHz": 23.7, "highest_NQR_line_MHz": 12.8}}}, "structure": {"cell": {"a": 7.683, "b": 4.061, "c": 6.802}, "sites": [["Y", "2e", 0.25, 0, 0.3681], ["Rh", "2e", 0.25, 0, 0.7987], ["Ga", "2a", 0, 0, 0], ["Ga", "2f", 0.25, 0.5, 0.05], ["Ga", "4j", 0.0647, 0.5, 0.6763]], "relaxed_in": "r²SCAN", "starting_structure": "a calculated one from the Alexandria database"}, "ground_state": {"method": "r²SCAN", "program": "dft", "energy_above_hull_meV_per_atom": 90, "magnetic_order": "none"}, "notes_on_the_results": {"notes": ["By Löwdin's projections, Ga1's p orbital along the axis of Vzz holds 0.79 electrons, and the two across it 0.63 each on average; Ga2's p orbital along the axis of Vzz holds 0.63 electrons, and the two across it 0.75 each on average; Ga3's p orbital along the axis of Vzz holds 0.67 electrons, and the two across it 0.78 each on average. These counts move charge from anions to cations, so they compare only between sites with like neighbours, and to about 0.03 electron. In our tests an imbalance of under 0.2 electron followed the gradient poorly.", "At Y and Rh, a coarser mesh of k-points may change the gradient by up to a quarter, or by 0.04 × 10²¹ V/m² where it is small."]}, "run_times": {"this_property": ["r²SCAN single point with electric field gradients, 2 runs (12 atoms): 13 s (450 k-points) and 29 s (896 k-points) on 16 vCPUs (Intel Xeon).", "r²SCAN single point (12 atoms, 450 k-points): 31 s on 16 vCPUs (Intel Xeon).", "Together these used 19 vCPU-minutes."]}}